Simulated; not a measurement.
{"formula": "MgBeSn2P4", "space_group": "I-4", "property": "Mössbauer parameters", "of": {"nucleus": "119Sn"}, "method": {"name": "r²SCAN", "program": "dft", "known_error": "In our tests its isomer shifts missed 27 measured ones by 0.12 mm/s on average, and its splittings were typically a quarter off, and too large for tin(II)."}, "notes": ["The parameters are for atoms at rest. Velocities are for the γ ray of 23.87 keV. The splitting has the sign of eQVzz, for the excited level's tabulated quadrupole moment Q of −132 mb (Stone, IAEA, INDC(NDS)-0833, 2021). A site's number counts its element's sites in the structure's order.", "The isomer shift is against CaSnO₃ or SnO₂, from the density at the nucleus by a straight line that is fitted to the measured shifts of 27 sites. How well it ranks similar crystals hasn't been tested.", "Spin–orbit coupling is left out, which can move the gradients at and beside Sn. In our tests it moved some heavy elements' by next to nothing, and Bi's in Bi₂Se₃ by over half.", "The remaining notes are on the crystal's structure and ground state.", "The gap in r²SCAN is typically 20 to 30% too narrow, by our tests."], "structure": {"cell": {"a": 5.613, "c": 11.34}, "sites": [["Mg", "2a", 0, 0, 0], ["Be", "2c", 0, 0.5, 0.25], ["Sn", "2b", 0, 0, 0.5], ["Sn", "2d", 0, 0.5, 0.75], ["P", "8g", 0.2251, 0.2739, 0.1346]], "relaxed_in": "r²SCAN", "starting_structure": "a calculated one from the Open Quantum Materials Database"}, "values": {"sites": {"Sn1": {"isomer_shift_mm_per_s": 1.6, "quadrupole_splitting_mm_per_s": 0.26, "Vzz_1e21_V_per_m2": -3.13, "asymmetry": 0, "Vzz_axis": "along c"}, "Sn2": {"isomer_shift_mm_per_s": 1.63, "quadrupole_splitting_mm_per_s": -0.35, "Vzz_1e21_V_per_m2": 4.24, "asymmetry": 0, "Vzz_axis": "along c"}}, "mean_isomer_shift_mm_per_s": 1.61}, "ground_state": {"method": "r²SCAN", "program": "dft", "energy_above_hull_meV_per_atom": 30, "magnetic_order": "none"}, "notes_on_the_results": {"notes": ["By Löwdin's projections, Sn1's valence shell holds 1.25 s and 2.23 p electrons, of which the p orbital along the axis of Vzz holds 0.75 electrons, and the two across it 0.74 each on average; Sn2's valence shell holds 1.27 s and 2.19 p electrons, of which the p orbital along the axis of Vzz holds 0.73 electrons, and the two across it 0.73 each on average. These counts move charge from anions to cations, so they compare only between sites with like neighbours, and to about 0.03 electron. In our tests an imbalance of under 0.2 electron followed the gradient poorly. In a few test crystals an s electron was worth about +3.6 mm/s of shift, and a p electron −0.4."]}, "run_times": {"this_property": ["r²SCAN single point with electric field gradients (8 atoms, 200 k-points): 6 s on 4 vCPUs (AMD EPYC).", "r²SCAN single point (8 atoms, 200 k-points): 10 s on 4 vCPUs (AMD EPYC).", "Together these used 64 vCPU-seconds."]}}